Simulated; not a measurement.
{"formula": "V3GeC", "space_group": "Cmcm", "property": "dilute substitutional solute", "of": {"solute": "Sr"}, "method": {"name": "r²SCAN supercell, relaxed in a fixed cell and corrected for its strain", "program": "dft", "known_error": "In pure non-magnetic metals, plain r²SCAN missed 22 measured heats of solution by 0.13 eV on average and up to 0.5, 32 changes of volume by 0.6 Å³ and up to 3.8, with transition metals' the worst, and 18 bindings with a vacancy by 0.07 eV and up to 0.2, and all three heats at saturation were 0.3 to 0.7 eV too high; no compound was checked."}, "notes": ["One atom of Sr took the place of one of Ge or V or C in a supercell of 80 atoms that repeats every 9.9 Å, and the atoms were relaxed in the fixed cell. Each of four unlike sites was calculated.", "An element's sites are numbered in the order in which the structure lists them."], "caution": "Some of these results are doubtful; see the notes after them.", "structure": {"cell": {"a": 3.058, "b": 9.949, "c": 7.819}, "sites": [["V", "4c", 0, 0.0413, 0.25], ["V", "8f", 0, 0.3702, 0.0484], ["Ge", "4c", 0, 0.7438, 0.25], ["C", "4a", 0, 0, 0]], "relaxed_in": "r²SCAN", "starting_structure": "a calculated one from the Materials Project"}, "values": {"replaces": "Ge", "heat_of_solution_from_its_element_eV": 4.9, "chemical_potential_of_the_replaced_atom_for_that_heat_from_its_element_eV": -0.7, "heat_of_solution_at_saturation_eV": 5.64, "change_of_volume_Å3_per_solute_atom": 14.9}, "ground_state": {"method": "r²SCAN", "program": "dft", "energy_above_hull_meV_per_atom": 0, "magnetic_order": "none"}, "notes_on_the_results": {"notes": ["Its heat of solution on Ge is 4.90 eV, counted from fcc Sr (space group Fm-3m, ferromagnetic in r²SCAN, unlike the real metal; the moments lower that metal by about 8 meV per Sr atom). That is for the growth of the host that favours the solute most, with a chemical potential, counted from the element at 0 K, of −0.70 eV for Ge, in equilibrium with solid V₁₀Ge₆C (structure by analogy) and solid V₂C (structure by analogy). The heat would be 4.97 eV on V2, 5.23 eV on V1 and 9.49 eV on C, in the growth that favours each. So those differences needn't be site preferences. The Sr prefers the site of Ge to that of V2 by 0.16 eV where the host is grown poorest in Ge or C, and the site of V2 to that of Ge by 0.06 eV where it is poorest in V. At saturation the heat on Ge is 5.64 eV, with chemical potentials, counted from the elements at 0 K, of −0.74 eV for Sr and −0.70 eV for Ge, in equilibrium with solid V₁₀Ge₆C (structure by analogy), solid V₂C (structure by analogy) and solid SrGe from the Materials Project. That heat depends on how stable solid V₁₀Ge₆C and solid V₂C really are, for which only a predicted structure was used. The higher the heat at saturation, the less dissolves.", "With the Sr on Ge, relaxing moves the nearest atoms: 9 V by 0.01 to 0.65 Å outwards. The Sr ends 0.68 Å off the site, and as nearest neighbours has 8 V at 2.68 to 3.03 Å, 2 Ge at 3.00 Å and 4 C at 3.00 Å. By the cell's stress and the host's bulk modulus, each atom of Sr would swell the crystal by 14.9 Å³, or 125% of a mean atom's volume. For the fixed cell's strain, 0.11 eV has been taken off its energy there. For a large misfit, larger cells changed the heats by up to 0.2 eV in our three tests, and may change them by more. This state has no moments, and no run started with one on the solute.", "On V2 the Sr would change the volume by +18.3 Å³, and has 2 C at 2.36 Å and 3 Ge at 2.67 to 2.76 Å. On V1 it would change the volume by +17.5 Å³, and has 2 C at 2.30 Å and 2 Ge at 2.68 Å. On C it would change the volume by +23.6 Å³, ends 0.60 Å off the site, and has 5 V at 2.30 to 2.57 Å and 1 C at 2.64 Å.", "No site between the atoms was calculated. Each cell was relaxed again after the Sr had been pushed 0.3 Å off its place, so that no symmetry could hold it. That lowered the cell's energy by 0.32 eV for the lone Sr on C, and the results above are for that form. A lower form may still have been missed. Zero-point motion and the entropy of vibrations are left out."]}, "run_times": {"this_property": ["Choice of a supercell: 3 s on 16 vCPUs (AMD EPYC).", "r²SCAN single point (10 atoms, 1,200 k-points): 4 s on one H100 GPU.", "r²SCAN single point, 12 runs: from 37 s (10 atoms, 1,200 k-points) to 10 min (80 atoms, 150 k-points, spin-polarised) on 16 vCPUs (AMD EPYC), summing to 46 min.", "r²SCAN relaxation in a fixed cell, 14 runs (80 atoms, 3×3×3 k-mesh): from 49 s (5 steps) to 12 min (spin-polarised, 6 steps) on 16 vCPUs (AMD EPYC), summing to 44 min.", "Together these used 24 vCPU-hours and 4 s of an H100.", "Its runs, timed or not, include those on the perfect crystal, but not any shared ones behind its elements' energies and its competing phases."]}}